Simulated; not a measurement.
{"fragment": "RuH2", "formula": "RuH2", "face": "RuAl(100)", "about": "Part of a network of reactions for the thermal atomic layer deposition of RuAl on itself. The slab was cut from the crystal at rev-vdW-DF2's lattice (a = 2.993 Å), and is 8.8 Å thick, with its lowest 57% of atoms held and Al outermost. In rev-vdW-DF2 it had the lowest surface energy of 8 endings of 5 low-index faces that aren't polar, each in its smallest cell, at chemical potentials midway between those of the film's equilibria with its two neighbouring solids. In rev-vdW-DF2's tests of this slab with Cl, CO and an adatom, a finer k-mesh than the energies' moved an energy of adsorption by up to 0.02 eV (0.9%), a wider cell (where the site was the same) by 0.02 eV (0.9%), and more held layers by 0.02 eV (1.2%), where the percentages are of those energies' mean size.", "method": "Plane-wave PAW DFT. rev-vdW-DF2 made the structures and vibrations, from starts that learned potentials proposed, and r²SCAN+rVV10, optB88-vdW and RPBE are single points on those structures. optB88-vdW is close kin to rev-vdW-DF2, so their agreement shows little, and RPBE has no dispersion, so it binds large fragments too weakly. A star marks what is adsorbed. Each fragment is alone in its cell on a clean face, where a film that grows is crowded and rough. Energies are electronic, with no zero-point energy unless they say so. The slab is Al48Ru36, with its lowest 48 atoms held, in a cell of 1.07 nm² by 25 Å, with a dipole correction. Its k-mesh is 2×2 shifted for structures and 3×3 for energies, which are extrapolated from a Gaussian smearing of 0.2 eV. Each energy had a search for lower electronic states. rev-vdW-DF2's also tested for a magnet, and the other methods have spin only where it found one. Free molecules and solids were relaxed in rev-vdW-DF2 too, in cells and meshes of their own, and each method has one cutoff for them and the slab. Atoms count as bonded within 1.22 times the sum of their covalent radii plus 0.1 Å, and hollows of different stacking aren't told apart. Wavenumbers are with the slab held still, so by the reduced mass the stretch of a bond to one of its atoms is too low, by up to about half where that atom is much the lighter.", "search": "The learned potential PET-MAD relaxed 32 starts, which were made by docking it at random sites. It then tried 16 changes to the lowest. Another learned potential relaxed 96 more starts. DFT relaxed 2 of the proposed structures.", "known_errors": ["Against 9 binding energies of H, O and small molecules on Ru, Rh and Ir, derived from measurements, the mean absolute error was 0.33 eV (29% of the mean size) in rev-vdW-DF2, 0.49 (43%) in r²SCAN+rVV10, 0.33 (29%) in optB88-vdW and 0.29 (25%) in RPBE. In rev-vdW-DF2, all of them were too strong. RPBE's error is mostly that of NH₃ and two alkanes, which it binds too weakly or not at all. In rev-vdW-DF2, 7 differences between them of over 0.2 eV (0.61 on average) were 25% off, and 100% had the right sign. So rev-vdW-DF2 missed our pass mark (0.2 eV and 25%, with differences under 50% off and 85% right in sign). Trends between faces are barely tested. No measured case had a halogen, a precursor or a large ligand, or was on Mo or a compound.", "In all 26 whole reactions that were checked against tabulated enthalpies (of metal halides, carbonyls and RuO₄), all four methods put the way from the gaseous precursor to the film too far uphill, by a mean 1.6 to 1.9 eV a molecule (47% to 57% of the mean size). Their spread doesn't show this error, and how it's shared among the steps is unknown.", "A random 75 early fragments were searched again, about three times as hard and from another seed. In rev-vdW-DF2 that found a state over 0.1 eV lower (3% of a mean formation energy) in 6 of them, by at most 0.8 eV. The larger ones among them had had about 50 to 65 starts on PET-MAD, where later ones have 112."], "first_starts_that_became_something_else_on_PET-MAD": {"Ru(H2)*": 1}, "formation_energy_eV": {"reaction": "Ru(solid) + H2(g) → RuH2*", "rev-vdW-DF2": 0.1, "r²SCAN+rVV10": 0.13, "optB88-vdW": -0.04, "RPBE": -0.16, "range": "0.29 eV, 270% of their mean size (0.17 eV without RPBE)", "signs": "differ"}, "in_rev-vdW-DF2": {"bonded": "Ru to 4 Al and 1 Ru; H to 1 Al (×2)", "bonds_to_the_slab_Å": {"Ru1–Al(s)": [2.51, 2.51, 2.53, 2.53], "Ru1–Ru(s)": [3.02], "H2–Al(s)": [1.76], "H3–Al(s)": [1.76]}, "own_bonds_Å": {"Ru1–H2": 1.74, "Ru1–H3": 1.74}, "bader_charge_e": -2.28, "bader_charges_e": {"Ru1": -1.14, "H2": -0.57, "H3": -0.57}, "work_function_eV": {"clean": 3.36, "with_it": 3.8}, "d_band_centre_of_the_bonded_atoms_when_clean_eV": -1.24, "largest_move_of_a_slab_atom_Å": 0.16, "wavenumbers_cm-1": "117 124 206 293 590 1133 1294 1411 1640", "poses_and_their_eV_above_it_on_the_structures_mesh": [["Ru to 4 Al and 1 Ru; H to 1 Al (×2)", 0.0], ["Ru to 4 Al and 1 Ru", 0.66]], "structure_Å": "Ru1 0.00 0.00 1.63; H2 -0.30 1.69 1.87; H3 0.30 -1.69 1.87; Ru(s) 0.00 0.00 -1.39; Al(s) -1.98 -0.39 0.13; Al(s) -0.40 2.01 0.14; Al(s) 1.98 0.39 0.13; Al(s) 0.40 -2.01 0.14"}, "run_times": ["a search for a fragment's poses with the learned potential PET-MAD (87 atoms): 131 s on 16 vCPUs (AMD EPYC).", "relaxations with a learned potential, and not DFT (87 atoms): 11 s on one shared H100.", "rev-vdW-DF2 relaxation of a slab, 3 runs (84 to 87 atoms): 28 to 239 s each on 16 vCPUs (AMD EPYC, Intel Xeon).", "rev-vdW-DF2 single point on a slab, with a search for lower electronic states, 3 runs (84 to 87 atoms): 19 to 1,007 s each on 16 vCPUs (AMD EPYC, Intel Xeon).", "r²SCAN+rVV10 single point on a slab, with a search for lower electronic states, 2 runs (84 to 87 atoms): 89 to 713 s each on 16 vCPUs (AMD EPYC, Intel Xeon).", "optB88-vdW single point on a slab, with a search for lower electronic states, 2 runs (84 to 87 atoms): 42 to 52 s each on 16 vCPUs (AMD EPYC).", "RPBE single point on a slab, with a search for lower electronic states, 2 runs (84 to 87 atoms): 21 to 27 s each on 16 vCPUs (AMD EPYC).", "rev-vdW-DF2 force constants of an adsorbate by finite differences in the DFT code (87 atoms): 206 s on 16 vCPUs (AMD EPYC)."]}